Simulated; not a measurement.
{"material": "amorphous Y₁O₁.₀₉N₀.₂₇ on 4H-SiC", "family": "amorphous insulators on GaN and silicon carbide", "design": {"channel": "4H-SiC", "host": "Y", "guest": null, "share": 0.3, "nitrogen": 0.2}, "what": "one periodic stack of amorphous Y₁O₁.₀₉N₀.₂₇ and 4H-SiC(0001), with two interfaces", "formula": "Y39C120H24N13O51Si120", "method": "Quenched from the melt with the learned potential PET-MAD, and partly relaxed in r²SCAN with the channel's inner planes held. The barriers use this stack's line-up, HSE06 edges for the channel, and dielectric-dependent PBE0 edges for the vibrating glass. The channel is two mirrored halves, whose backs are capped with hydrogen and face each other across a gap.", "check_against_measurements": {"summary": "Barriers for holes were compared with 18 photoemission values from three groups, mostly of simple oxides on GaN. A change of insulator within one group's values was 0.63 eV off, against 1.03 eV for predicting no change, but among the metal oxides alone it was hardly better than predicting no change. Barriers for electrons failed the same check (1.6 eV off, no better than no change), and oxynitrides, the interface's own dipole and the other properties are unchecked.", "properties": {"barrier for holes": {"bar": "missed, with an error in a change of 0.63 eV, where 0.5 was allowed and predicting no change gives 1.03", "least_change_taken_as_resolved": "0.65 eV"}}, "failed": {"barrier for electrons": "an error in a change of 1.63 eV, against a bar of 0.50 and 1.60 for predicting no change"}}, "known_limit": "Against 12 measured cases on GaN and SiC, ten of this method's conduction edges were within about 0.8 eV, as often high as low. MgO's was about 3 eV too low, and that of an oxide of Al and Ti 1.5 eV too high. So a change in the barrier for electrons between insulators was no better than predicting none.", "caveats": ["By our own rule, a cell is partly crystallised if its cations' strongest Bragg peak is over half a perfect crystal's. Glassy ones have 0.15 to 0.4 of it, and some lie between.", "The hybrid's gaps of these glasses can miss those of real films by about 2 eV either way. Silica's is 9.9 eV against a measured 8.9 (Afanas'ev and Stesmans, 2000), and MgO's barriers on GaN are 2.3 eV for holes and 0.1 for electrons, against a measured 1.2 and 2.8 (Supardan and colleagues, 2019)."], "quench_ps": 13.8, "partly_crystallised": false, "strongest_bragg_peak_of_the_cations": 0.309, "barriers_ev": {"electrons": 0.645, "holes": 0.018}, "r2scan_gap_at_one_k_point_ev": 0.433, "largest_force_left_ev_angstrom": 0.112, "structure_from_learned_potential": {"lattice_angstrom": [[9.228, 5.328, 0.0], [-9.228, 5.328, 0.0], [0.0, 0.0, 46.888]], "sites_fractional": [["Si", 0.0023, 0.5, 0.5872], ["Si", 0.1693, 0.8366, 0.586], ["Si", 0.9993, 0.0005, 0.5851], ["Si", 0.1681, 0.3323, 0.577], ["Si", 0.3396, 0.6609, 0.5876], ["Si", 0.3377, 0.1673, 0.5861], ["Si", 0.5018, 0.4964, 0.5815], ["Si", 0.6689, 0.832, 0.5834], ["Si", 0.5009, 0.9964, 0.5852], ["Si", 0.6668, 0.3304, 0.5859], ["Si", 0.8329, 0.6647, 0.5865], ["Si", 0.8332, 0.1649, 0.5843], ["C", 0.171, 0.6673, 0.5732], ["C", 0.3353, 0.0001, 0.5715], ["C", 0.1691, 0.1654, 0.5712], ["C", 0.3354, 0.498, 0.5698], ["C", 0.5006, 0.8299, 0.5713], ["C", 0.5018, 0.3305, 0.5707], ["C", 0.6688, 0.6654, 0.5706], ["C", 0.8342, 0.9998, 0.5704], ["C", 0.667, 0.1648, 0.5713], ["C", 0.8348, 0.4991, 0.5722], ["C", 0.0001, 0.8326, 0.5721], ["C", 0.0008, 0.3332, 0.5711], ["Si", 0.1676, 0.6674, 0.5322], ["Si", 0.3338, 0.9998, 0.5313], ["Si", 0.1672, 0.1656, 0.5303], ["Si", 0.3341, 0.5006, 0.5296], ["Si", 0.4994, 0.8329, 0.5312], ["Si", 0.5006, 0.3327, 0.5307], ["Si", 0.6672, 0.6661, 0.5305], ["Si", 0.833, 0.9997, 0.5307], ["Si", 0.6663, 0.1661, 0.5312], ["Si", 0.8339, 0.5004, 0.5318], ["Si", 0.9996, 0.8324, 0.5315], ["Si", 0.9994, 0.3337, 0.5302], ["C", 0.1667, 0.5, 0.5175], ["C", 0.3333, 0.8333, 0.5175], ["C", 0.1667, 1.0, 0.5175], ["C", 0.3333, 0.3333, 0.5175], ["C", 0.5, 0.6667, 0.5175], ["C", 0.5, 0.1667, 0.5175], ["C", 0.6667, 0.5, 0.5175], ["C", 0.8333, 0.8333, 0.5175], ["C", 0.6667, 1.0, 0.5175], ["C", 0.8333, 0.3333, 0.5175], ["C", 0.0, 0.6667, 0.5175], ["C", 0.0, 0.1667, 0.5175], ["Si", 0.1667, 0.5, 0.4771], ["Si", 0.3333, 0.8333, 0.4771], ["Si", 0.1667, 1.0, 0.4771], ["Si", 0.3333, 0.3333, 0.4771], ["Si", 0.5, 0.6667, 0.4771], ["Si", 0.5, 0.1667, 0.4771], ["Si", 0.6667, 0.5, 0.4771], ["Si", 0.8333, 0.8333, 0.4771], ["Si", 0.6667, 1.0, 0.4771], ["Si", 0.8333, 0.3333, 0.4771], ["Si", 0.0, 0.6667, 0.4771], ["Si", 0.0, 0.1667, 0.4771], ["C", 0.1667, 0.6667, 0.4636], ["C", 0.3333, 0.0, 0.4636], ["C", 0.1667, 0.1667, 0.4636], ["C", 0.3333, 0.5, 0.4636], ["C", 0.5, 0.8333, 0.4636], ["C", 0.5, 0.3333, 0.4636], ["C", 0.6667, 0.6667, 0.4636], ["C", 0.8333, 0.0, 0.4636], ["C", 0.6667, 0.1667, 0.4636], ["C", 0.8333, 0.5, 0.4636], ["C", 0.0, 0.8333, 0.4636], ["C", 0.0, 0.3333, 0.4636], ["Si", 0.1667, 0.6667, 0.4234], ["Si", 0.3333, 0.0, 0.4234], ["Si", 0.1667, 0.1667, 0.4234], ["Si", 0.3333, 0.5, 0.4234], ["Si", 0.5, 0.8333, 0.4234], ["Si", 0.5, 0.3333, 0.4234], ["Si", 0.6667, 0.6667, 0.4234], ["Si", 0.8333, 0.0, 0.4234], ["Si", 0.6667, 0.1667, 0.4234], ["Si", 0.8333, 0.5, 0.4234], ["Si", 0.0, 0.8333, 0.4234], ["Si", 0.0, 0.3333, 0.4234], ["C", 1.0, 0.5, 0.4101], ["C", 0.1667, 0.8333, 0.4101], ["C", 0.0, 0.0, 0.4101], ["C", 0.1667, 0.3333, 0.4101], ["C", 0.3333, 0.6667, 0.4101], ["C", 0.3333, 0.1667, 0.4101], ["C", 0.5, 0.5, 0.4101], ["C", 0.6667, 0.8333, 0.4101], ["C", 0.5, 1.0, 0.4101], ["C", 0.6667, 0.3333, 0.4101], ["C", 0.8333, 0.6667, 0.4101], ["C", 0.8333, 0.1667, 0.4101], ["Si", 1.0, 0.5, 0.3697], ["Si", 0.1667, 0.8333, 0.3697], ["Si", 0.0, 0.0, 0.3697], ["Si", 0.1667, 0.3333, 0.3697], ["Si", 0.3333, 0.6667, 0.3697], ["Si", 0.3333, 0.1667, 0.3697], ["Si", 0.5, 0.5, 0.3697], ["Si", 0.6667, 0.8333, 0.3697], ["Si", 0.5, 1.0, 0.3697], ["Si", 0.6667, 0.3333, 0.3697], ["Si", 0.8333, 0.6667, 0.3697], ["Si", 0.8333, 0.1667, 0.3697], ["C", 0.1667, 0.6667, 0.3562], ["C", 0.3333, 0.0, 0.3562], ["C", 0.1667, 0.1667, 0.3562], ["C", 0.3333, 0.5, 0.3562], ["C", 0.5, 0.8333, 0.3562], ["C", 0.5, 0.3333, 0.3562], ["C", 0.6667, 0.6667, 0.3562], ["C", 0.8333, 0.0, 0.3562], ["C", 0.6667, 0.1667, 0.3562], ["C", 0.8333, 0.5, 0.3562], ["C", 0.0, 0.8333, 0.3562], ["C", 0.0, 0.3333, 0.3562], ["H", 0.1667, 0.6667, 0.3334], ["H", 0.3333, 0.0, 0.3334], ["H", 0.1667, 0.1667, 0.3334], ["H", 0.3333, 0.5, 0.3334], ["H", 0.5, 0.8333, 0.3334], ["H", 0.5, 0.3333, 0.3334], ["H", 0.6667, 0.6667, 0.3334], ["H", 0.8333, 0.0, 0.3334], ["H", 0.6667, 0.1667, 0.3334], ["H", 0.8333, 0.5, 0.3334], ["H", 0.0, 0.8333, 0.3334], ["H", 0.0, 0.3333, 0.3334], ["Si", 0.002, 0.505, 0.0012], ["Si", 0.1588, 0.8323, 0.9996], ["Si", 0.9931, 0.9956, 0.999], ["Si", 0.1653, 0.3359, 0.9987], ["Si", 0.3317, 0.6775, 0.9959], ["Si", 0.3338, 0.1647, 0.9967], ["Si", 0.4958, 0.5068, 0.9994], ["Si", 0.6646, 0.8373, 0.9998], ["Si", 0.4988, 0.0008, 0.9997], ["Si", 0.6719, 0.3358, 0.0067], ["Si", 0.822, 0.6597, 0.9982], ["Si", 0.8344, 0.171, 0.9991], ["C", 0.1667, 0.6708, 0.0135], ["C", 0.3311, 0.9999, 0.0125], ["C", 0.1663, 0.1668, 0.0115], ["C", 0.3295, 0.505, 0.0118], ["C", 0.4988, 0.8361, 0.0131], ["C", 0.4997, 0.3368, 0.0125], ["C", 0.6627, 0.6694, 0.0134], ["C", 0.8317, 0.0038, 0.013], ["C", 0.6666, 0.1647, 0.0141], ["C", 0.8362, 0.5039, 0.0152], ["C", 0.9917, 0.8295, 0.013], ["C", 0.9992, 0.335, 0.0132], ["Si", 0.1675, 0.6678, 0.0534], ["Si", 0.3324, 0.9997, 0.0531], ["Si", 0.167, 0.1665, 0.0526], ["Si", 0.3326, 0.5017, 0.0527], ["Si", 0.4991, 0.8331, 0.0532], ["Si", 0.4994, 0.3339, 0.0536], ["Si", 0.6661, 0.6675, 0.0534], ["Si", 0.8332, 0.0008, 0.0534], ["Si", 0.6668, 0.1656, 0.0544], ["Si", 0.8344, 0.5015, 0.0547], ["Si", 0.9982, 0.8324, 0.0532], ["Si", 0.0002, 0.3333, 0.0535], ["C", 0.1667, 0.5, 0.067], ["C", 0.3333, 0.8333, 0.067], ["C", 0.1667, 1.0, 0.067], ["C", 0.3333, 0.3333, 0.067], ["C", 0.5, 0.6667, 0.067], ["C", 0.5, 0.1667, 0.067], ["C", 0.6667, 0.5, 0.067], ["C", 0.8333, 0.8333, 0.067], ["C", 0.6667, 1.0, 0.067], ["C", 0.8333, 0.3333, 0.067], ["C", 0.0, 0.6667, 0.067], ["C", 0.0, 0.1667, 0.067], ["Si", 0.1667, 0.5, 0.1074], ["Si", 0.3333, 0.8333, 0.1074], ["Si", 0.1667, 1.0, 0.1074], ["Si", 0.3333, 0.3333, 0.1074], ["Si", 0.5, 0.6667, 0.1074], ["Si", 0.5, 0.1667, 0.1074], ["Si", 0.6667, 0.5, 0.1074], ["Si", 0.8333, 0.8333, 0.1074], ["Si", 0.6667, 1.0, 0.1074], ["Si", 0.8333, 0.3333, 0.1074], ["Si", 0.0, 0.6667, 0.1074], ["Si", 0.0, 0.1667, 0.1074], ["C", 0.1667, 0.6667, 0.1209], ["C", 0.3333, 0.0, 0.1209], ["C", 0.1667, 0.1667, 0.1209], ["C", 0.3333, 0.5, 0.1209], ["C", 0.5, 0.8333, 0.1209], ["C", 0.5, 0.3333, 0.1209], ["C", 0.6667, 0.6667, 0.1209], ["C", 0.8333, 0.0, 0.1209], ["C", 0.6667, 0.1667, 0.1209], ["C", 0.8333, 0.5, 0.1209], ["C", 0.0, 0.8333, 0.1209], ["C", 0.0, 0.3333, 0.1209], ["Si", 0.1667, 0.6667, 0.1611], ["Si", 0.3333, 0.0, 0.1611], ["Si", 0.1667, 0.1667, 0.1611], ["Si", 0.3333, 0.5, 0.1611], ["Si", 0.5, 0.8333, 0.1611], ["Si", 0.5, 0.3333, 0.1611], ["Si", 0.6667, 0.6667, 0.1611], ["Si", 0.8333, 0.0, 0.1611], ["Si", 0.6667, 0.1667, 0.1611], ["Si", 0.8333, 0.5, 0.1611], ["Si", 0.0, 0.8333, 0.1611], ["Si", 0.0, 0.3333, 0.1611], ["C", 1.0, 0.5, 0.1744], ["C", 0.1667, 0.8333, 0.1744], ["C", 0.0, 0.0, 0.1744], ["C", 0.1667, 0.3333, 0.1744], ["C", 0.3333, 0.6667, 0.1744], ["C", 0.3333, 0.1667, 0.1744], ["C", 0.5, 0.5, 0.1744], ["C", 0.6667, 0.8333, 0.1744], ["C", 0.5, 1.0, 0.1744], ["C", 0.6667, 0.3333, 0.1744], ["C", 0.8333, 0.6667, 0.1744], ["C", 0.8333, 0.1667, 0.1744], ["Si", 1.0, 0.5, 0.2148], ["Si", 0.1667, 0.8333, 0.2148], ["Si", 0.0, 0.0, 0.2148], ["Si", 0.1667, 0.3333, 0.2148], ["Si", 0.3333, 0.6667, 0.2148], ["Si", 0.3333, 0.1667, 0.2148], ["Si", 0.5, 0.5, 0.2148], ["Si", 0.6667, 0.8333, 0.2148], ["Si", 0.5, 1.0, 0.2148], ["Si", 0.6667, 0.3333, 0.2148], ["Si", 0.8333, 0.6667, 0.2148], ["Si", 0.8333, 0.1667, 0.2148], ["C", 0.1667, 0.6667, 0.2282], ["C", 0.3333, 0.0, 0.2282], ["C", 0.1667, 0.1667, 0.2282], ["C", 0.3333, 0.5, 0.2282], ["C", 0.5, 0.8333, 0.2282], ["C", 0.5, 0.3333, 0.2282], ["C", 0.6667, 0.6667, 0.2282], ["C", 0.8333, 0.0, 0.2282], ["C", 0.6667, 0.1667, 0.2282], ["C", 0.8333, 0.5, 0.2282], ["C", 0.0, 0.8333, 0.2282], ["C", 0.0, 0.3333, 0.2282], ["H", 0.1667, 0.6667, 0.2511], ["H", 0.3333, 0.0, 0.2511], ["H", 0.1667, 0.1667, 0.2511], ["H", 0.3333, 0.5, 0.2511], ["H", 0.5, 0.8333, 0.2511], ["H", 0.5, 0.3333, 0.2511], ["H", 0.6667, 0.6667, 0.2511], ["H", 0.8333, 0.0, 0.2511], ["H", 0.6667, 0.1667, 0.2511], ["H", 0.8333, 0.5, 0.2511], ["H", 0.0, 0.8333, 0.2511], ["H", 0.0, 0.3333, 0.2511], ["Y", 0.15, 0.8313, 0.7103], ["O", 0.8219, 0.6641, 0.6213], ["O", 0.5715, 0.4294, 0.9094], ["Y", 0.8137, 0.6096, 0.7115], ["O", 0.9666, 0.9787, 0.8571], ["Y", 0.0003, 0.8848, 0.6542], ["O", 0.1535, 0.706, 0.8042], ["O", 0.1449, 0.8296, 0.9649], ["O", 0.1316, 0.4704, 0.7688], ["O", 0.0043, 0.0147, 0.6189], ["O", 0.604, 0.2858, 0.8552], ["O", 0.9881, 0.6843, 0.672], ["Y", 0.0933, 0.2559, 0.8633], ["O", 0.9676, 0.6519, 0.8547], ["Y", 0.3963, 0.0617, 0.6533], ["O", 0.9904, 0.5949, 0.7352], ["O", 0.0985, 0.033, 0.7827], ["Y", 0.4245, 0.2272, 0.8871], ["O", 0.8746, 0.4472, 0.9112], ["O", 0.4466, 0.6787, 0.8048], ["O", 0.9405, 0.843, 0.7118], ["Y", 0.1914, 0.6806, 0.6452], ["O", 0.6568, 0.3258, 0.62], ["O", 0.4938, 0.5014, 0.9644], ["O", 0.6457, 0.6014, 0.7376], ["O", 0.829, 0.1805, 0.9635], ["Y", 0.0232, 0.3119, 0.6501], ["Y", 0.0699, 0.8707, 0.8783], ["Y", 0.4803, 0.8569, 0.7093], ["N", 0.9222, 0.3823, 0.6834], ["Y", 0.933, 0.9696, 0.7477], ["Y", 0.1452, 0.1453, 0.9399], ["Y", 0.2394, 0.9442, 0.8002], ["N", 0.7597, 0.9036, 0.7775], ["O", 0.6171, 0.0711, 0.7389], ["Y", 0.6777, 0.0726, 0.7865], ["N", 0.0091, 0.2009, 0.7336], ["Y", 0.8176, 0.4765, 0.6498], ["N", 0.2012, 0.0213, 0.679], ["Y", 0.7647, 0.5157, 0.8769], ["O", 0.284, 0.9231, 0.8483], ["O", 0.5042, 0.9906, 0.62], ["Y", 0.9494, 0.5279, 0.7818], ["O", 0.6658, 0.8444, 0.9647], ["Y", 0.5746, 0.3563, 0.9521], ["N", 0.4785, 0.0972, 0.7962], ["Y", 0.7268, 0.8374, 0.8666], ["Y", 0.6573, 0.6795, 0.9347], ["O", 0.5171, 0.0587, 0.9031], ["N", 0.352, 0.1687, 0.9603], ["O", 0.6347, 0.5235, 0.6771], ["O", 0.2226, 0.3934, 0.6821], ["Y", 0.4473, 0.1288, 0.7482], ["Y", 0.6258, 0.6498, 0.782], ["Y", 0.311, 0.6931, 0.7731], ["Y", 0.6028, 0.3427, 0.8086], ["O", 0.8408, 0.1676, 0.6187], ["O", 0.9984, 0.5089, 0.9667], ["Y", 0.1565, 0.1821, 0.7003], ["Y", 0.1741, 0.6735, 0.8527], ["O", 0.8517, 0.7295, 0.9024], ["O", 0.2062, 0.4919, 0.8573], ["N", 0.7893, 0.6207, 0.9631], ["Y", 0.9737, 0.6559, 0.9361], ["O", 0.7822, 0.3066, 0.7887], ["O", 0.7707, 0.5656, 0.7926], ["N", 0.0017, 0.4877, 0.623], ["Y", 0.6637, 0.0076, 0.9346], ["O", 0.3091, 0.8249, 0.6805], ["N", 0.2945, 0.9012, 0.749], ["O", 0.6753, 0.8263, 0.6181], ["N", 0.4313, 0.4012, 0.7958], ["O", 0.584, 0.7864, 0.6762], ["O", 0.3418, 0.2775, 0.7304], ["Y", 0.2003, 0.2968, 0.7769], ["O", 0.9799, 0.9868, 0.9646], ["Y", 0.3204, 0.929, 0.9337], ["O", 0.0236, 0.2109, 0.9083], ["Y", 0.4065, 0.5043, 0.8364], ["O", 0.5133, 0.0143, 0.9648], ["N", 0.7022, 0.9995, 0.8368], ["Y", 0.6878, 0.9926, 0.6481], ["O", 0.3057, 0.2888, 0.861], ["O", 0.1518, 0.3313, 0.9637], ["O", 0.3433, 0.1712, 0.62], ["Y", 0.1123, 0.4676, 0.721], ["Y", 0.4548, 0.5029, 0.712], ["O", 0.2225, 0.0496, 0.9065], ["Y", 0.5511, 0.6309, 0.644], ["N", 0.3582, 0.6333, 0.7285], ["Y", 0.5375, 0.047, 0.8534], ["O", 0.1734, 0.8484, 0.6213], ["O", 0.1652, 0.759, 0.9034], ["O", 0.9014, 0.0955, 0.6734], ["N", 0.3511, 0.6341, 0.6228], ["O", 0.3337, 0.7055, 0.9623], ["Y", 0.8071, 0.1772, 0.7074], ["O", 0.637, 0.8383, 0.9064], ["Y", 0.992, 0.3575, 0.9353], ["Y", 0.9177, 0.015, 0.8142], ["O", 0.6319, 0.6131, 0.8521], ["O", 0.5937, 0.0752, 0.6792], ["O", 0.0646, 0.2391, 0.8158]]}, "structure_after_r2scan": {"lattice_angstrom": [[9.228, 5.328, 0.0], [-9.228, 5.328, 0.0], [0.0, 0.0, 46.888]], "sites_fractional": [["Si", 0.0021, 0.4987, 0.5878], ["Si", 0.1699, 0.8352, 0.5865], ["Si", 0.9989, 0.9987, 0.5858], ["Si", 0.1667, 0.3299, 0.5769], ["Si", 0.3407, 0.6595, 0.5874], ["Si", 0.3356, 0.1649, 0.5864], ["Si", 0.5003, 0.4958, 0.576], ["Si", 0.6687, 0.834, 0.5836], ["Si", 0.5007, 0.9957, 0.5853], ["Si", 0.6683, 0.3301, 0.5863], ["Si", 0.8323, 0.6628, 0.5871], ["Si", 0.8331, 0.1638, 0.5846], ["C", 0.1712, 0.6659, 0.5735], ["C", 0.3349, 0.9995, 0.5717], ["C", 0.1684, 0.1637, 0.5714], ["C", 0.3335, 0.4961, 0.5691], ["C", 0.5006, 0.8295, 0.5712], ["C", 0.5013, 0.33, 0.5712], ["C", 0.6675, 0.6649, 0.5711], ["C", 0.8348, 0.9991, 0.5706], ["C", 0.6669, 0.1645, 0.5715], ["C", 0.8348, 0.4985, 0.5725], ["C", 0.9995, 0.8308, 0.5727], ["C", 0.0005, 0.3324, 0.5712], ["Si", 0.1678, 0.6675, 0.5324], ["Si", 0.3334, 0.9994, 0.5316], ["Si", 0.1666, 0.1651, 0.5304], ["Si", 0.3329, 0.5001, 0.5288], ["Si", 0.4994, 0.8332, 0.5313], ["Si", 0.5005, 0.3319, 0.5302], ["Si", 0.6677, 0.6667, 0.53], ["Si", 0.833, 0.9998, 0.5309], ["Si", 0.6667, 0.166, 0.5314], ["Si", 0.8346, 0.5004, 0.532], ["Si", 0.9998, 0.8319, 0.532], ["Si", 0.9993, 0.3333, 0.5304], ["C", 0.1667, 0.5, 0.5175], ["C", 0.3333, 0.8333, 0.5175], ["C", 0.1667, 1.0, 0.5175], ["C", 0.3333, 0.3333, 0.5175], ["C", 0.5, 0.6667, 0.5175], ["C", 0.5, 0.1667, 0.5175], ["C", 0.6667, 0.5, 0.5175], ["C", 0.8333, 0.8333, 0.5175], ["C", 0.6667, 1.0, 0.5175], ["C", 0.8333, 0.3333, 0.5175], ["C", 0.0, 0.6667, 0.5175], ["C", 0.0, 0.1667, 0.5175], ["Si", 0.1667, 0.5, 0.4771], ["Si", 0.3333, 0.8333, 0.4771], ["Si", 0.1667, 1.0, 0.4771], ["Si", 0.3333, 0.3333, 0.4771], ["Si", 0.5, 0.6667, 0.4771], ["Si", 0.5, 0.1667, 0.4771], ["Si", 0.6667, 0.5, 0.4771], ["Si", 0.8333, 0.8333, 0.4771], ["Si", 0.6667, 1.0, 0.4771], ["Si", 0.8333, 0.3333, 0.4771], ["Si", 0.0, 0.6667, 0.4771], ["Si", 0.0, 0.1667, 0.4771], ["C", 0.1667, 0.6667, 0.4636], ["C", 0.3333, 0.0, 0.4636], ["C", 0.1667, 0.1667, 0.4636], ["C", 0.3333, 0.5, 0.4636], ["C", 0.5, 0.8333, 0.4636], ["C", 0.5, 0.3333, 0.4636], ["C", 0.6667, 0.6667, 0.4636], ["C", 0.8333, 0.0, 0.4636], ["C", 0.6667, 0.1667, 0.4636], ["C", 0.8333, 0.5, 0.4636], ["C", 0.0, 0.8333, 0.4636], ["C", 0.0, 0.3333, 0.4636], ["Si", 0.1667, 0.6667, 0.4234], ["Si", 0.3333, 0.0, 0.4234], ["Si", 0.1667, 0.1667, 0.4234], ["Si", 0.3333, 0.5, 0.4234], ["Si", 0.5, 0.8333, 0.4234], ["Si", 0.5, 0.3333, 0.4234], ["Si", 0.6667, 0.6667, 0.4234], ["Si", 0.8333, 0.0, 0.4234], ["Si", 0.6667, 0.1667, 0.4234], ["Si", 0.8333, 0.5, 0.4234], ["Si", 0.0, 0.8333, 0.4234], ["Si", 0.0, 0.3333, 0.4234], ["C", 1.0, 0.5, 0.4101], ["C", 0.1667, 0.8333, 0.4101], ["C", 0.0, 0.0, 0.4101], ["C", 0.1667, 0.3333, 0.4101], ["C", 0.3333, 0.6667, 0.4101], ["C", 0.3333, 0.1667, 0.4101], ["C", 0.5, 0.5, 0.4101], ["C", 0.6667, 0.8333, 0.4101], ["C", 0.5, 1.0, 0.4101], ["C", 0.6667, 0.3333, 0.4101], ["C", 0.8333, 0.6667, 0.4101], ["C", 0.8333, 0.1667, 0.4101], ["Si", 1.0, 0.5, 0.3697], ["Si", 0.1667, 0.8333, 0.3697], ["Si", 0.0, 0.0, 0.3697], ["Si", 0.1667, 0.3333, 0.3697], ["Si", 0.3333, 0.6667, 0.3697], ["Si", 0.3333, 0.1667, 0.3697], ["Si", 0.5, 0.5, 0.3697], ["Si", 0.6667, 0.8333, 0.3697], ["Si", 0.5, 1.0, 0.3697], ["Si", 0.6667, 0.3333, 0.3697], ["Si", 0.8333, 0.6667, 0.3697], ["Si", 0.8333, 0.1667, 0.3697], ["C", 0.1667, 0.6667, 0.3562], ["C", 0.3333, 0.0, 0.3562], ["C", 0.1667, 0.1667, 0.3562], ["C", 0.3333, 0.5, 0.3562], ["C", 0.5, 0.8333, 0.3562], ["C", 0.5, 0.3333, 0.3562], ["C", 0.6667, 0.6667, 0.3562], ["C", 0.8333, 0.0, 0.3562], ["C", 0.6667, 0.1667, 0.3562], ["C", 0.8333, 0.5, 0.3562], ["C", 0.0, 0.8333, 0.3562], ["C", 0.0, 0.3333, 0.3562], ["H", 0.1667, 0.6667, 0.3334], ["H", 0.3333, 0.0, 0.3334], ["H", 0.1667, 0.1667, 0.3334], ["H", 0.3333, 0.5, 0.3334], ["H", 0.5, 0.8333, 0.3334], ["H", 0.5, 0.3333, 0.3334], ["H", 0.6667, 0.6667, 0.3334], ["H", 0.8333, 0.0, 0.3334], ["H", 0.6667, 0.1667, 0.3334], ["H", 0.8333, 0.5, 0.3334], ["H", 0.0, 0.8333, 0.3334], ["H", 0.0, 0.3333, 0.3334], ["Si", 0.003, 0.5059, 0.0015], ["Si", 0.1606, 0.8322, 0.9997], ["Si", 0.9959, 0.9975, 0.9987], ["Si", 0.165, 0.3369, 0.9992], ["Si", 0.3321, 0.6724, 0.9965], ["Si", 0.3359, 0.1661, 0.9965], ["Si", 0.4958, 0.5066, 0.9994], ["Si", 0.665, 0.8379, 0.9998], ["Si", 0.4953, 0.9974, 0.9998], ["Si", 0.6688, 0.3353, 0.0108], ["Si", 0.8208, 0.6602, 0.9982], ["Si", 0.8347, 0.1719, 0.9992], ["C", 0.1673, 0.6705, 0.0137], ["C", 0.3308, 0.0001, 0.0126], ["C", 0.1675, 0.1678, 0.0115], ["C", 0.3301, 0.5027, 0.0125], ["C", 0.4989, 0.8354, 0.0132], ["C", 0.5002, 0.3367, 0.0125], ["C", 0.6624, 0.6697, 0.0134], ["C", 0.8331, 0.0046, 0.0127], ["C", 0.6648, 0.1653, 0.0135], ["C", 0.8346, 0.5028, 0.0149], ["C", 0.9925, 0.8297, 0.0126], ["C", 0.9986, 0.3357, 0.0134], ["Si", 0.1679, 0.6676, 0.0533], ["Si", 0.3318, 0.9991, 0.053], ["Si", 0.1669, 0.1662, 0.0524], ["Si", 0.3329, 0.5015, 0.0528], ["Si", 0.4988, 0.8326, 0.0531], ["Si", 0.4986, 0.3337, 0.0543], ["Si", 0.6659, 0.6681, 0.0533], ["Si", 0.8339, 0.001, 0.0531], ["Si", 0.6665, 0.1649, 0.0547], ["Si", 0.8349, 0.502, 0.0551], ["Si", 0.998, 0.8324, 0.0529], ["Si", 0.0004, 0.3333, 0.0535], ["C", 0.1667, 0.5, 0.067], ["C", 0.3333, 0.8333, 0.067], ["C", 0.1667, 1.0, 0.067], ["C", 0.3333, 0.3333, 0.067], ["C", 0.5, 0.6667, 0.067], ["C", 0.5, 0.1667, 0.067], ["C", 0.6667, 0.5, 0.067], ["C", 0.8333, 0.8333, 0.067], ["C", 0.6667, 1.0, 0.067], ["C", 0.8333, 0.3333, 0.067], ["C", 0.0, 0.6667, 0.067], ["C", 0.0, 0.1667, 0.067], ["Si", 0.1667, 0.5, 0.1074], ["Si", 0.3333, 0.8333, 0.1074], ["Si", 0.1667, 1.0, 0.1074], ["Si", 0.3333, 0.3333, 0.1074], ["Si", 0.5, 0.6667, 0.1074], ["Si", 0.5, 0.1667, 0.1074], ["Si", 0.6667, 0.5, 0.1074], ["Si", 0.8333, 0.8333, 0.1074], ["Si", 0.6667, 1.0, 0.1074], ["Si", 0.8333, 0.3333, 0.1074], ["Si", 0.0, 0.6667, 0.1074], ["Si", 0.0, 0.1667, 0.1074], ["C", 0.1667, 0.6667, 0.1209], ["C", 0.3333, 0.0, 0.1209], ["C", 0.1667, 0.1667, 0.1209], ["C", 0.3333, 0.5, 0.1209], ["C", 0.5, 0.8333, 0.1209], ["C", 0.5, 0.3333, 0.1209], ["C", 0.6667, 0.6667, 0.1209], ["C", 0.8333, 0.0, 0.1209], ["C", 0.6667, 0.1667, 0.1209], ["C", 0.8333, 0.5, 0.1209], ["C", 0.0, 0.8333, 0.1209], ["C", 0.0, 0.3333, 0.1209], ["Si", 0.1667, 0.6667, 0.1611], ["Si", 0.3333, 0.0, 0.1611], ["Si", 0.1667, 0.1667, 0.1611], ["Si", 0.3333, 0.5, 0.1611], ["Si", 0.5, 0.8333, 0.1611], ["Si", 0.5, 0.3333, 0.1611], ["Si", 0.6667, 0.6667, 0.1611], ["Si", 0.8333, 0.0, 0.1611], ["Si", 0.6667, 0.1667, 0.1611], ["Si", 0.8333, 0.5, 0.1611], ["Si", 0.0, 0.8333, 0.1611], ["Si", 0.0, 0.3333, 0.1611], ["C", 1.0, 0.5, 0.1744], ["C", 0.1667, 0.8333, 0.1744], ["C", 0.0, 0.0, 0.1744], ["C", 0.1667, 0.3333, 0.1744], ["C", 0.3333, 0.6667, 0.1744], ["C", 0.3333, 0.1667, 0.1744], ["C", 0.5, 0.5, 0.1744], ["C", 0.6667, 0.8333, 0.1744], ["C", 0.5, 1.0, 0.1744], ["C", 0.6667, 0.3333, 0.1744], ["C", 0.8333, 0.6667, 0.1744], ["C", 0.8333, 0.1667, 0.1744], ["Si", 1.0, 0.5, 0.2148], ["Si", 0.1667, 0.8333, 0.2148], ["Si", 0.0, 0.0, 0.2148], ["Si", 0.1667, 0.3333, 0.2148], ["Si", 0.3333, 0.6667, 0.2148], ["Si", 0.3333, 0.1667, 0.2148], ["Si", 0.5, 0.5, 0.2148], ["Si", 0.6667, 0.8333, 0.2148], ["Si", 0.5, 1.0, 0.2148], ["Si", 0.6667, 0.3333, 0.2148], ["Si", 0.8333, 0.6667, 0.2148], ["Si", 0.8333, 0.1667, 0.2148], ["C", 0.1667, 0.6667, 0.2282], ["C", 0.3333, 0.0, 0.2282], ["C", 0.1667, 0.1667, 0.2282], ["C", 0.3333, 0.5, 0.2282], ["C", 0.5, 0.8333, 0.2282], ["C", 0.5, 0.3333, 0.2282], ["C", 0.6667, 0.6667, 0.2282], ["C", 0.8333, 0.0, 0.2282], ["C", 0.6667, 0.1667, 0.2282], ["C", 0.8333, 0.5, 0.2282], ["C", 0.0, 0.8333, 0.2282], ["C", 0.0, 0.3333, 0.2282], ["H", 0.1667, 0.6667, 0.2511], ["H", 0.3333, 0.0, 0.2511], ["H", 0.1667, 0.1667, 0.2511], ["H", 0.3333, 0.5, 0.2511], ["H", 0.5, 0.8333, 0.2511], ["H", 0.5, 0.3333, 0.2511], ["H", 0.6667, 0.6667, 0.2511], ["H", 0.8333, 0.0, 0.2511], ["H", 0.6667, 0.1667, 0.2511], ["H", 0.8333, 0.5, 0.2511], ["H", 0.0, 0.8333, 0.2511], ["H", 0.0, 0.3333, 0.2511], ["Y", 0.1475, 0.8251, 0.7104], ["O", 0.8107, 0.6584, 0.6217], ["O", 0.5693, 0.4372, 0.9102], ["Y", 0.8127, 0.6071, 0.7122], ["O", 0.9665, 0.9906, 0.8582], ["Y", 0.9936, 0.884, 0.6561], ["O", 0.1543, 0.7101, 0.8048], ["O", 0.1517, 0.8319, 0.9649], ["O", 0.1313, 0.4729, 0.7695], ["O", 0.0051, 0.0125, 0.6197], ["O", 0.6052, 0.2992, 0.8543], ["O", 0.9856, 0.681, 0.6722], ["Y", 0.0948, 0.2718, 0.8634], ["O", 0.9693, 0.6617, 0.8558], ["Y", 0.3873, 0.0511, 0.6532], ["O", 0.9905, 0.5937, 0.7354], ["O", 0.1028, 0.043, 0.7842], ["Y", 0.4257, 0.2398, 0.8859], ["O", 0.8606, 0.4497, 0.9136], ["O", 0.4522, 0.6925, 0.8045], ["O", 0.9394, 0.8388, 0.7127], ["Y", 0.1939, 0.6745, 0.645], ["O", 0.6566, 0.327, 0.6203], ["O", 0.4956, 0.4983, 0.9646], ["O", 0.6446, 0.6, 0.7376], ["O", 0.8256, 0.184, 0.9636], ["Y", 0.0206, 0.3059, 0.651], ["Y", 0.0716, 0.8825, 0.8785], ["Y", 0.48, 0.8544, 0.7087], ["N", 0.9177, 0.3738, 0.684], ["Y", 0.9422, 0.9728, 0.7487], ["Y", 0.1526, 0.1604, 0.9398], ["Y", 0.24, 0.9483, 0.7998], ["N", 0.7685, 0.9117, 0.7778], ["O", 0.6142, 0.0634, 0.7387], ["Y", 0.6778, 0.0741, 0.7865], ["N", 0.0157, 0.2033, 0.7337], ["Y", 0.8185, 0.4734, 0.6506], ["N", 0.1969, 0.0161, 0.6793], ["Y", 0.7645, 0.5285, 0.8766], ["O", 0.2844, 0.9351, 0.8486], ["O", 0.5027, 0.9871, 0.6199], ["Y", 0.9498, 0.5305, 0.7821], ["O", 0.6691, 0.8474, 0.9648], ["Y", 0.5944, 0.3675, 0.9505], ["N", 0.4794, 0.101, 0.7965], ["Y", 0.7281, 0.8484, 0.8672], ["Y", 0.6496, 0.6797, 0.9346], ["O", 0.5217, 0.0751, 0.9034], ["N", 0.3611, 0.1765, 0.9602], ["O", 0.6365, 0.5236, 0.6771], ["O", 0.2207, 0.3913, 0.6821], ["Y", 0.448, 0.127, 0.7475], ["Y", 0.6272, 0.6564, 0.7815], ["Y", 0.3094, 0.6958, 0.773], ["Y", 0.6012, 0.348, 0.8073], ["O", 0.8403, 0.1666, 0.619], ["O", 0.9962, 0.5134, 0.9671], ["Y", 0.1649, 0.1842, 0.7008], ["Y", 0.1774, 0.6872, 0.8527], ["O", 0.8517, 0.7382, 0.903], ["O", 0.2093, 0.5068, 0.8575], ["N", 0.7856, 0.6168, 0.9632], ["Y", 0.9759, 0.6654, 0.9363], ["O", 0.7807, 0.3095, 0.7876], ["O", 0.7728, 0.572, 0.7928], ["N", 0.002, 0.4854, 0.6236], ["Y", 0.66, 0.0087, 0.9348], ["O", 0.3066, 0.8204, 0.6801], ["N", 0.2871, 0.9025, 0.7498], ["O", 0.676, 0.8276, 0.6181], ["N", 0.4329, 0.4127, 0.7963], ["O", 0.5842, 0.7812, 0.6761], ["O", 0.3537, 0.2782, 0.7292], ["Y", 0.2019, 0.3021, 0.778], ["O", 0.9914, 0.9936, 0.9641], ["Y", 0.3227, 0.9526, 0.9332], ["O", 0.0303, 0.2251, 0.9086], ["Y", 0.4092, 0.5181, 0.8364], ["O", 0.5081, 0.0089, 0.9649], ["N", 0.7051, 0.0108, 0.8374], ["Y", 0.6857, 0.9927, 0.6479], ["O", 0.3077, 0.308, 0.8621], ["O", 0.1488, 0.3351, 0.9645], ["O", 0.3425, 0.1725, 0.6203], ["Y", 0.1103, 0.4638, 0.7218], ["Y", 0.4565, 0.5055, 0.7115], ["O", 0.226, 0.0643, 0.9061], ["Y", 0.562, 0.6325, 0.6441], ["N", 0.3575, 0.6326, 0.7289], ["Y", 0.5401, 0.0598, 0.8526], ["O", 0.1777, 0.8451, 0.6218], ["O", 0.1658, 0.7733, 0.9041], ["O", 0.8985, 0.0871, 0.6735], ["N", 0.3546, 0.623, 0.6222], ["O", 0.3353, 0.6869, 0.9629], ["Y", 0.8085, 0.1687, 0.708], ["O", 0.6324, 0.8408, 0.9066], ["Y", 0.9902, 0.3635, 0.9359], ["Y", 0.9207, 0.0252, 0.815], ["O", 0.632, 0.6232, 0.8537], ["O", 0.5888, 0.0683, 0.6793], ["O", 0.0684, 0.2497, 0.8164]]}, "definitions": "The barrier for holes is the channel's valence edge less the insulator's, and that for electrons is the insulator's conduction edge less the channel's. By our own rule, the glass's valence edge passes over one filled level for every 20 anions, which in oxides usually puts it 0.2 to 0.7 eV under the highest, and with nitrogen can put it further. Its conduction edge passes over up to as many empty levels that are spread over fewer than ten atoms.", "run_times": ["r²SCAN and HSE06 on the channel's crystal (8 atoms): 8 s on 16 vCPUs (Intel Xeon).", "melt, quench and vibrations of the glass with PET-MAD, 6 runs (97 atoms): 2,168 to 2,797 s each on 4 vCPUs (AMD EPYC).", "r²SCAN relaxation of the glass in the DFT code, 6 runs (97 atoms): 116 to 589 s each on 16 vCPUs (AMD EPYC, Intel Xeon).", "levels of the glass in the DFT code, once with HSE06 and twice with dielectric-dependent PBE0, 6 runs (97 atoms): 223 to 347 s each on 16 vCPUs (AMD EPYC).", "melt and quench of the insulator on the channel with PET-MAD, 10 runs (271 atoms): 733 to 3,732 s each on 16 vCPUs (AMD EPYC, Intel Xeon).", "r²SCAN relaxation of the stack in the DFT code, 10 runs (367 atoms): 246 to 896 s each on 16 vCPUs (Intel Xeon)."]}